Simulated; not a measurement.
{"formula": "Sr2MnCu3As4", "space_group": "P-4m2", "property": "magnetic ground state among collinear orders", "method": {"name": "r²SCAN", "program": "dft", "known_error": "On metals of V to Ni other than oxides and halides in our tests, it told rightly whether a magnet has a net moment or is an antiferromagnet in 82 of 96, made strong magnets' net moments 14% too large on average, and gave moments to 13 of 22 that have no magnetic order. Its competing phases and elements may have used any of our builds. Put on one zero, their energies agreed within 0.13 meV per atom in nine of ten, but about one magnetic run in fifty ended in another state."}, "notes": ["The moments are spins alone, and a site's is that within a sphere whose radius is about 0.4 of its atom's shortest bond.", "Plain r²SCAN's moments in the antiferromagnetic metals that we tested were about right where the measured ones are large, but 1 to 2 μB too high where those are about 2 μB or less. Plain r²SCAN also gives moments, small or large, to many metals that have no magnetic order."], "caution": "Some of these results are doubtful; see the notes after them.", "structure": {"cell": {"a": 4.327, "c": 10.232}, "sites": [["Sr", "2g", 0, 0.5, 0.2583], ["Mn", "1a", 0, 0, 0], ["Cu", "1b", 0.5, 0.5, 0], ["Cu", "2g", 0, 0.5, 0.6214], ["As", "1c", 0.5, 0.5, 0.5], ["As", "1d", 0, 0, 0.5], ["As", "2g", 0, 0.5, 0.8631]], "relaxed_in": "r²SCAN", "starting_structure": "a calculated one from the Alexandria database"}, "values": {"magnetic_order": "antiferromagnetic", "kind_of_order_is_decided_in_this_method": true, "net_moment_μB_per_formula_unit": 0.0, "site_moments_μB": {"Mn": [3.97, -3.97]}, "list_of_orders": [{"order": "the ground state's order (spins opposed in all of the Mn–Mn pairs at 4.35 Å and all at 10.21 Å)", "energy_meV_per_magnetic_atom": -128}, {"order": "spins opposed in all of the Mn–Mn pairs at 4.35 Å and none at 10.21 Å", "energy_meV_per_magnetic_atom": -126}, {"order": "spins opposed in half of the Mn–Mn pairs at 4.35 Å and all at 10.21 Å", "energy_meV_per_magnetic_atom": -58}, {"order": "spins opposed in half of the Mn–Mn pairs at 4.35 Å and none at 10.21 Å", "energy_meV_per_magnetic_atom": -57}, {"order": "parallel spins", "energy_meV_per_magnetic_atom": 0}]}, "ground_state": {"method": "r²SCAN", "program": "dft", "energy_above_hull_meV_per_atom": 9}, "notes_on_the_results": {"notes": ["By their coarse meshes of k-points, the list's energies can be several meV off.", "Spins are opposed in all of the Mn–Mn pairs at 4.33 Å and in none at 6.12 Å. The spins form alternating (111) layers, 2.9 Å apart.", "This is the lowest state found from six collinear starts. The list's distances and energies, per Mn, are from rougher runs with fewer k-points, on the structure relaxed from parallel spins. With the two compared states relaxed and with the full k-points, this state lies 139 meV per Mn below parallel spins. The list leaves out further states, from −8.2 up."]}}